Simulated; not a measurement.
{"formula": "Y2O3", "space_group": "Ia-3", "property": "Bader charges", "method": {"name": "r²SCAN, with Bader's analysis of the density", "program": "our DFT code", "known_error": "In our tests on over 100 crystals, our DFT code's and VASP's mean charges of an element differed by 0.01 e in the median, and by about 0.3 e at most, in perchlorates, where our DFT code's match a calculation with all the electrons."}, "notes": ["A Bader charge is not an oxidation state: in a salt it's usually smaller, and in an alloy it also counts how the atoms share the space.", "Our own script averages the atoms' charges, and gives any maximum of the density on a bond between two like atoms of a non-metal or metalloid to those atoms.", "The remaining notes are on the crystal's structure and ground state.", "The gap in r²SCAN is typically 20 to 30% too narrow, by our tests."], "caution": "The crystal's structure or ground state is in some doubt; see the notes after the results.", "structure": {"cell": {"a": 10.61}, "sites": [["Y", "8a", 0, 0, 0], ["Y", "24d", 0.2825, 0, 0.25], ["O", "48e", 0.0983, 0.1408, 0.6299]], "relaxed_in": "r²SCAN", "starting_structure": "a measured one from the Crystallography Open Database"}, "values": {"mean_charges_e": {"Y": 2.21, "O": -1.47}, "mean_basin_volumes_Å3": {"Y": 12.9, "O": 16.3}}, "ground_state": {"method": "r²SCAN", "program": "our DFT code", "energy_above_hull_meV_per_atom": 0, "magnetic_order": "none"}, "notes_on_the_results": {"notes": ["The remaining notes are on the crystal's structure and ground state.", "Only estimates put some other structures of this formula higher, so one may still be lower. They rest partly on a stored DFT result in ABINIT's r²SCAN, shifted by a fit to the scale of our DFT code's r²SCAN, and partly on structures that a learned potential relaxed, and DFT didn't."]}, "run_times": {"this_property": ["Our DFT code, r²SCAN single point with Bader charges (40 atoms, 4×4×4 k-mesh): 15 s on 16 vCPUs (Intel Xeon)."]}}